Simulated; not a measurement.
{"formula": "Ta3Co3C", "space_group": "Fd-3m", "property": "relaxed structure and formation energy", "method": {"name": "r²SCAN", "program": "dft", "known_error": "On magnetic metals in our tests, it missed measured formation enthalpies by 0.08 eV per atom and volumes by 2% on average. Its competing phases and elements may have used one too. Put on one zero, their energies agreed within 0.13 meV per atom in nine of ten, but about one magnetic run in fifty ended in another state."}, "notes": ["A learned potential took the relaxation's first steps, and DFT finished it. No distortion of lower symmetry was looked for, except any that an order of spins or orbitals brings, so the crystal may be unstable against one.", "The values with spin–orbit coupling rest on a further run, with no atom moved and the spins started along c. All the others leave it out.", "The hull is built from a list of measured and predicted phases of these elements, in the same method. Most of those were relaxed by a learned potential and then loosely by DFT, which in a few left the potential's cell as it was.", "In our tests the cohesive energies of 22 transition metals missed by 0.4 eV per atom on average, and a compound carries its elements' errors in proportion.", "The states at the Fermi level are averaged over about 0.1 eV.", "A label such as Co1 counts that element's sites, in the structure's order.", "Our list of phases has no other structure of this formula, so none was compared.", "r²SCAN puts the magnetic metals Cr, Fe and Co too low in energy beside many of their compounds, so one that has been made can seem unstable, most of all where that element is among its competing phases. In our tests, the formation energies of CoSb, Co₂P, Zr₂Co, HfCo₂, FeGe, FeSi and Cr₃Si lay about 0.1 to 0.2 eV per atom above measured ones, but those of Pt's alloys with Cr or Fe (CrPt₃, FePt, FePt₃ and Fe₃Pt) lay about as far below.", "r²SCAN can give a metal moments that are too large, or that the real one lacks, and can choose the wrong order."], "values": {"formation_energy_eV_per_atom": -0.301, "energy_above_hull_meV_per_atom": 57, "cohesive_energy_eV_per_atom": 6.82, "band_gap_eV": 0.0, "states_at_fermi_level_per_eV_per_atom": 0.95, "unenhanced_sommerfeld_coefficient_mJ_per_K2_per_mol_of_atoms": 2.24, "density_g_per_cm3": 13.41, "volume_Å3_per_atom": 12.94, "magnetic_order": "ferromagnetic", "kind_of_order_is_decided_in_this_method": true, "net_moment_μB_per_formula_unit": 4.29, "formation_energy_with_spin_orbit_eV_per_atom": -0.308, "band_gap_with_spin_orbit_eV": 0.0, "states_at_fermi_level_with_spin_orbit_per_eV_per_atom": 0.95, "dimensions_of_bonding": 3, "is_polar": false, "nearest_neighbours_Å": {"Ta–C": 2.14, "Co–Co": 2.41}, "neighbours": {"Ta": "2 C at 2.14 Å (138° apart), 6 Co (2 at 2.77, 2 at 2.87 and 2 at 2.88 Å) and 8 Ta (4 at 2.97 and 4 at 3.09 Å)", "Co1": "6 Co at 2.41 Å and 6 Ta at 2.87 Å [icosahedron]", "Co2": "6 Co (3 at 2.41 and 3 at 2.48 Å) and 6 Ta (3 at 2.77 and 3 at 2.88 Å) [icosahedron]", "C": "6 Ta at 2.14 Å [CTa₆ octahedron]"}, "lowest_mixture_of_other_formulas": [{"formula": "Ta2C", "space_group": "P-3m1", "share_of_atoms": 0.429, "formation_energy_eV_per_atom": -0.698, "structure_is_from": "the Materials Project"}, {"formula": "TaCo", "space_group": "Pm-3m", "share_of_atoms": 0.286, "formation_energy_eV_per_atom": -0.207, "structure_is_from": "the Materials Project"}, {"formula": "Co", "share_of_atoms": 0.286}], "energy_above_that_mixture_meV_per_atom": 57}, "structure": {"origin_choice": 2, "cell": {"a": 11.317}, "sites": [["Ta", "48f", 0.4317, 0.125, 0.125], ["Co", "16c", 0, 0, 0], ["Co", "32e", 0.2025, 0.2025, 0.2025], ["C", "16d", 0.5, 0.5, 0.5]], "relaxed_in": "r²SCAN", "before_relaxation": {"source": "a calculated one from the Materials Project", "space_group": "Fd-3m", "origin_choice": 2, "cell": {"a": 11.308}, "sites": [["Ta", "48f", 0.4266, 0.125, 0.125], ["Co", "16c", 0, 0, 0], ["Co", "32e", 0.2038, 0.2038, 0.2038], ["C", "16d", 0.5, 0.5, 0.5]]}}, "notes_on_the_results": {"notes": ["The formation energy is relative to bcc Ta, ferromagnetic fcc Co (lower in r²SCAN than its usual form) and graphite.", "The relaxed crystal is itself among the listed phases, one from the Materials Project, and the Materials Project or the COD lists a sample in its space group."]}, "run_times": {"relaxation_and_ground_state": ["r²SCAN single point, 10 runs: from 10 s (28 atoms, 5×5×5 k-mesh, light settings) to 6.9 min (56 atoms, 64 k-points, spin-polarised, light settings) on 4 vCPUs, summing to 18 min.", "r²SCAN single point, 2 runs (spin-polarised): 39 s (28 atoms, 245 k-points) and 65 s (56 atoms, 64 k-points, light settings) on 16 vCPUs (AMD EPYC).", "r²SCAN relaxation, 3 runs (28 atoms, 5×5×5 k-mesh, spin-polarised): from 28 s (7 steps) to 51 s (6 steps) on 16 vCPUs (AMD EPYC), summing to 1.9 min.", "r²SCAN relaxation (28 atoms, 5×5×5 k-mesh, spin-polarised, 7 steps): 5 s on one H100 GPU.", "r²SCAN relaxation (28 atoms, 5×5×5 k-mesh, 6 steps): 38 s on 4 vCPUs (Intel Xeon 6975P-C).", "r²SCAN single point, 3 runs (28 atoms, 5×5×5 k-mesh, spin-polarised, light settings): 84 s to 3.8 min each on 16 vCPUs (AMD EPYC), summing to 7.8 min.", "r²SCAN single point, with its SCF unconverged, 2 runs (28 atoms, 5×5×5 k-mesh, spin-polarised, light settings): 8.0 to 17 min each on 4 vCPUs (Intel Xeon 6975P-C).", "r²SCAN single point with band energies (28 atoms, 6×6×6 k-mesh, bands at 29 k-points, spin-polarised): 22 s on 16 vCPUs (AMD EPYC).", "r²SCAN single point with density of states (28 atoms, 4×4×4 k-mesh, 8×8×8 k-mesh for the density of states, spin-polarised): 3.3 min on 4 vCPUs (AMD EPYC 7R43).", "r²SCAN+SOC single point with density of states (28 atoms, 4×4×4 k-mesh, 8×8×8 k-mesh for the density of states): 12 min on 16 vCPUs (AMD EPYC).", "Together these used 9.5 vCPU-hours and 5 s of an H100."]}}